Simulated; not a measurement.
{"step": "CH3C(O)CHCCH* → CH3CCHCCH* + O*", "face": "IrAl(110)", "about": "Part of a network of reactions for the thermal atomic layer deposition of IrAl on itself. The slab was cut from the crystal at rev-vdW-DF2's lattice (a = 3.006 Å), and is 6.5 Å thick, with its lowest 50% of atoms held and Al and Ir outermost. In rev-vdW-DF2 it had the lowest surface energy, by only 1 to 3%, of 8 endings of 5 low-index faces that aren't polar, each in its smallest cell, at chemical potentials midway between those of the film's equilibria with its two neighbouring solids. In rev-vdW-DF2's tests of this slab with Cl, CO and an adatom, a finer k-mesh than the energies' moved an energy of adsorption by up to 0.04 eV (2.2%), a wider cell (where the site was the same) by 0.02 eV (1.0%), and more held layers by 0.08 eV (4.1%), where the percentages are of those energies' mean size.", "method": "Plane-wave PAW DFT in our DFT code. rev-vdW-DF2 made the structures and vibrations, from starts that learned potentials proposed, and r²SCAN+rVV10, optB88-vdW and RPBE are single points on those structures. optB88-vdW is close kin to rev-vdW-DF2, so their agreement shows little, and RPBE has no dispersion, so it binds large fragments too weakly. A star marks what is adsorbed. Each fragment is alone in its cell on a clean face, where a film that grows is crowded and rough. Energies are electronic, with no zero-point energy unless they say so. The slab is Al32Ir32, with its lowest 32 atoms held, in a cell of 1.02 nm² by 25 Å, with a dipole correction. Its k-mesh is 2×2 shifted for structures and 3×3 for energies, which are extrapolated from a Gaussian smearing of 0.2 eV. Each energy had a search for lower electronic states. rev-vdW-DF2's also tested for a magnet, and the other methods have spin only where it found one. Wavenumbers are with the slab held still, so by the reduced mass the stretch of a bond to one of its atoms is too low, by up to about half where that atom is much the lighter. Reactants and products are each at their lowest found, and apart, from runs that aren't among those timed here. Atoms count as bonded within 1.22 times the sum of their covalent radii plus 0.1 Å, and hollows of different stacking aren't told apart.", "search": "The learned potential PET-MAD began 18 scans and 40 guesses with the bonds half made, and refined the lowest, which it also tried at 24 other places. Another learned potential climbed from 32 copies of the lowest tops. DFT tried 2 of the lowest paths, and a lower one may exist. Moves between sites and conformers are taken to be faster than the step. One calculator jumped between all these structures, which is the likely cause of any warning on its trajectory's energy.", "known_errors": ["Against 15 barriers of small molecules on Ru, Rh, Ir and NiAl, derived from measurements (three are those of functionals that match molecular beams, one of them RPBE), the mean absolute error was 0.41 eV (46% of the mean size) in rev-vdW-DF2, 0.50 (55%) in r²SCAN+rVV10, 0.35 (39%) in optB88-vdW and 0.16 (18%) in RPBE. On average rev-vdW-DF2 put the 7 from the gas 0.56 eV (77%) too low, the 5 splittings on the surface 0.29 eV (31%) too low and the 3 recombinations 0.28 eV (22%) too high. In rev-vdW-DF2, 29 differences between them of over 0.2 eV (0.87 on average) were 58% off, and 86% had the right sign. So rev-vdW-DF2 missed our pass mark (0.2 eV and 25%, with differences under 50% off and 85% right in sign). RPBE met it. Trends between faces are barely tested. No measured case had a halogen, a precursor or a large ligand, or was on Mo or a silicide.", "A random 162 steps were searched again on PET-MAD alone, about three times as hard and from another seed. In rev-vdW-DF2 its top was over 0.1 eV lower (about 14% of a typical barrier) in 24, and that much higher in 11. Only 10 of the lower ones were converged saddles that lead to the products, and those were at most 0.5 eV lower.", "As a test of the program alone, VASP made r²SCAN+rVV10 single points on the same structures for 1099 steps of smaller fragments without spin. Its barriers differed from our DFT code's by a mean 0.004 eV (0.6% of their mean size), and by at most 0.03."], "outcome": "The top is a saddle that was converged on DFT's forces, with a negative curvature along its mode. DFT relaxations from its two sides gave the structures before and after it. Those could stop at 0.05 eV/Å, so either may be a shelf and no true minimum.", "top_above_the_reactants_eV": {"rev-vdW-DF2": 1.04, "r²SCAN+rVV10": 1.1, "optB88-vdW": 1.06, "RPBE": 1.33, "range": "0.29 eV, 26% of their mean size (0.06 eV without RPBE)"}, "reaction_energy_eV": {"rev-vdW-DF2": 0.12, "r²SCAN+rVV10": 0.07, "optB88-vdW": 0.13, "RPBE": 0.28, "range": "0.21 eV, 140% of their mean size (0.06 eV without RPBE)", "signs": "agree"}, "rates": {"about": "By transition-state theory, at kT/h over the highest in free energy of the top and the two sides, with no tunnelling, diffusion or count of equivalent paths. Where two fragments meet, a constant is per site, and is to be multiplied by both coverages. The adsorbate's atoms vibrate harmonically on a rigid slab, with imaginary modes and those under 50 cm⁻¹ raised to that, which understates the entropy of what is loosely bound.", "°C": [200, 300, 400], "forward": {"rev-vdW-DF2_zero_point_change_to_the_top_eV": -0.08, "rev-vdW-DF2_prefactor_over_the_top_at_300_°C_per_s": "1.3e+12", "log10_rate_constant_per_s": {"rev-vdW-DF2": [1.9, 3.8, 5.0], "r²SCAN+rVV10": [1.3, 3.2, 4.6], "optB88-vdW": [1.7, 3.6, 4.9], "RPBE": [-1.1, 1.2, 2.9], "range": [3.0, 2.6, 2.1], "range_without_RPBE": [0.6, 0.6, 0.4]}}, "backward": {"rev-vdW-DF2_zero_point_change_to_the_top_eV": 0.0, "rev-vdW-DF2_prefactor_over_the_top_at_300_°C_per_s": "7.0e+11", "log10_rate_constant_per_s": {"rev-vdW-DF2": [2.0, 3.8, 5.0], "r²SCAN+rVV10": [1.0, 2.9, 4.2], "optB88-vdW": [2.0, 3.7, 4.9], "RPBE": [0.7, 2.7, 4.0], "range": [1.3, 1.1, 1.0], "range_without_RPBE": [1.0, 0.9, 0.8]}}}, "in_rev-vdW-DF2": {"apart": {"CH3C(O)CHCCH*": "C to 2 Al and 1 Ir (×2); O to 1 Al and 1 Ir", "CH3CCHCCH*": "C to 2 Al and 1 Ir (×2); C to 1 Ir (×2)", "O*": "O to 2 Al and 1 Ir"}, "along_the_path": {"before": {"eV_against_the_top_on_the_structures_mesh": -0.25, "parting_C6–O11_Å": 1.49, "bonded": "C to 2 Al and 1 Ir (×2); C to 1 Ir (×2); O to 2 Al"}, "top": {"eV_against_the_top_on_the_structures_mesh": 0.0, "parting_C6–O11_Å": 1.89, "bonded": "C to 2 Al and 1 Ir (×2); C to 1 Ir (×2); O to 2 Al"}, "after": {"eV_against_the_top_on_the_structures_mesh": -0.92, "parting_C6–O11_Å": 3.16, "bonded": "C to 2 Al and 1 Ir (×2); C to 1 Ir (×2); O to 2 Al and 1 Ir"}}, "at_the_top": {"bonds_to_the_slab_Å": {"C1–Ir(s)": [2.1], "C1–Al(s)": [2.25, 2.39], "C3–Ir(s)": [2.08], "C3–Al(s)": [2.18, 2.38], "C4–Ir(s)": [2.26], "C6–Ir(s)": [2.04], "O11–Al(s)": [1.86, 1.88]}, "own_bonds_Å": {"C1–C3": 1.38, "C3–C4": 1.43, "C4–C6": 1.51, "C6–C7": 1.5}, "bader_charge_e": -2.16, "bader_charges_e": {"C1": -0.42, "C3": -0.57, "C4": -0.07, "C6": -0.01, "C7": 0.04, "O11": -1.34}, "work_function_eV": {"clean": 5.22, "with_it": 4.39}, "d_band_centre_of_the_bonded_atoms_when_clean_eV": -1.69, "largest_move_of_a_slab_atom_Å": 0.3, "wavenumbers_cm-1": "397i 136 166 240 263 265 317 350 398 410 458 488 505 578 630 788 816 866 957 976 1055 1107 1122 1219 1338 1408 1421 1473 2915 2974 2994 3018 3028", "structure_Å": "C1 0.00 0.00 1.37; H2 -0.52 0.05 2.34; C3 1.05 -0.89 1.31; C4 1.46 -2.13 1.89; H5 2.17 -2.18 2.73; C6 0.57 -3.33 1.69; C7 0.24 -4.10 2.93; H8 -0.45 -4.92 2.72; H9 1.17 -4.54 3.32; H10 -0.19 -3.44 3.71; O11 -1.13 -2.68 1.18; Al(s) 1.65 0.97 -0.05; Al(s) -0.39 -1.61 -0.16; Ir(s) -1.01 0.95 -0.21; Ir(s) 2.36 -1.62 -0.12; Ir(s) 0.93 -4.12 -0.15; Al(s) -1.85 -4.03 0.10"}}, "run_times": ["a search for a fragment's poses with the learned potential PET-MAD (75 atoms): 448 s on 16 vCPUs (AMD EPYC).", "a search for a step's saddles with the learned potential PET-MAD (75 atoms): 543 s on 16 vCPUs (AMD EPYC).", "rev-vdW-DF2 search for a saddle and its ends in our DFT code, with the learned potential PET-MAD choosing the steps (75 atoms): 464 s on 16 vCPUs (AMD EPYC).", "rev-vdW-DF2 relaxation of a slab in our DFT code (64 atoms): 18 s on 16 vCPUs (AMD EPYC).", "rev-vdW-DF2 single point on a slab in our DFT code, with a search for lower electronic states, 3 runs (64 to 75 atoms): 13 to 207 s each on 16 vCPUs (AMD EPYC).", "r²SCAN+rVV10 single point on a slab in our DFT code, with a search for lower electronic states, 2 runs (64 to 75 atoms): 79 to 98 s each on 16 vCPUs (AMD EPYC).", "optB88-vdW single point on a slab in our DFT code, with a search for lower electronic states, 2 runs (64 to 75 atoms): 30 to 34 s each on 16 vCPUs (AMD EPYC).", "RPBE single point on a slab in our DFT code, with a search for lower electronic states, 2 runs (64 to 75 atoms): 19 to 31 s each on 16 vCPUs (AMD EPYC).", "searches for saddles and their ends with a learned potential, and not DFT (75 atoms): 6 s on one shared H100.", "rev-vdW-DF2 force constants of an adsorbate by finite differences in our DFT code, 2 runs (75 atoms): 362 to 595 s each on 16 vCPUs (AMD EPYC, Intel Xeon)."]}